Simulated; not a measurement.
{"formula": "NaTlUF6", "space_group": "P-31c", "property": "magnetic ground state among collinear orders", "method": {"name": "r²SCAN+U (U = 1 eV on uranium)", "program": "dft", "known_error": "On oxides and halides of Ce and uranium we have tested it on only two measured magnets, which are too few to give its error."}, "notes": ["The moments are spins alone, and a site's is that within a sphere whose radius is about 0.4 of its atom's shortest bond.", "The values with spin–orbit coupling rest on a further run, with no atom moved and the spins started along c. All the others leave it out. A small change in an actinide's spin doesn't show that the coupling matters little.", "The moments on uranium are the spins alone, without the orbital moment, which opposes the spin and is usually as large or larger. The real moments on uranium, and their order, may be quite different, or they may vanish.", "In our tests on UO₂, CeO₂ and CeF₃, the gap in r²SCAN+U was about 1 to 3 eV too narrow (against the measured gaps in Chen and Kaltsoyannis, J. Phys. Chem. C 126, 11426, 2022; Lukens et al., Chemical Science, 2023; and Itoh et al., Journal of Luminescence, 2009).", "With spin–orbit coupling a gap in r²SCAN+U is usually too narrow, so it needn't be nearer the real one than the gap without."], "caution": "Some of these results are doubtful; see the notes after them.", "values": {"magnetic_order": "ferromagnetic", "kind_of_order_is_decided_in_this_method": false, "net_moment_μB_per_formula_unit": 2.0, "magnetisation_T": 0.13, "site_moments_μB": {"U": 1.66}, "with_spin_orbit": {"sizes_of_spin_moments_μB": {"U": 1.57}, "net_spin_moment_μB_per_formula_unit": 1.9}, "without_it_on_the_same_k_points": {"sizes_of_spin_moments_μB": {"U": 1.66}, "net_spin_moment_μB_per_formula_unit": 2.0}, "list_of_orders": [{"order": "parallel spins", "energy_meV_per_magnetic_atom": 0}, {"order": "spins opposed in none of the U–U pairs at 6.06 Å and half at 6.71 Å", "energy_meV_per_magnetic_atom": 0.0}, {"order": "spins opposed in none of the U–U pairs at 6.06 Å and all at 6.71 Å", "energy_meV_per_magnetic_atom": 0.0}, {"order": "spins opposed in 2/3 of the U–U pairs at 6.06 Å and 2/3 at 6.71 Å", "energy_meV_per_magnetic_atom": 0.1}]}, "structure": {"cell": {"a": 6.056, "c": 11.445}, "sites": [["Na", "2c", "1/3", "2/3", 0.25], ["Tl", "2b", 0, 0, 0], ["U", "2d", "2/3", "1/3", 0.25], ["F", "12i", 0.0154, 0.3814, 0.6456]], "relaxed_in": "r²SCAN+U (U = 1 eV on uranium)", "starting_structure": "a calculated one from the Alexandria database"}, "ground_state": {"method": "r²SCAN+U", "program": "dft", "energy_above_hull_meV_per_atom": 99}, "notes_on_the_results": {"notes": ["By their coarse meshes of k-points, the list's energies can be several meV off.", "The lowest orders that were compared lie within 1 meV per magnetic atom of each other, so in this method the crystal would order only below about 10 K, if at all, unless other pairs of spins couple more strongly.", "The magnetic order is undecided, since the lowest states are too close to rank with confidence. One of them has opposed spins and no net moment, and the values are for another.", "This is the lowest state found from seven collinear starts. The list's distances and energies, per U, are from rougher runs with fewer k-points, on the structure relaxed from parallel spins. The list leaves out further states, from +0.1 up.", "The electrons with a U may settle in several states, and this is the lowest that a search found in this cell."]}}